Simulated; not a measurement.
{"formula": "CaPd3Bi3", "space_group": "C2/m", "property": "electric field gradients and quadrupole couplings", "method": {"name": "r²SCAN", "program": "our DFT code", "known_error": "In our tests on 74 crystals, 83 quadrupole couplings of various elements lay typically 10% from the measured ones, and within 25% four times in five, though small ones can be far off."}, "notes": ["The gradients are for atoms at rest. Vzz is the tensor's principal value of largest size. A coupling is the size of eQVzz/h, for the isotope's tabulated quadrupole moment Q (Stone, IAEA, INDC(NDS)-0833, 2021, and for Bi arXiv:2503.19488). A site's number counts its element's sites in the structure's order. The gradients are calculated with harder PAW data than usual, which can change the gradients at elements other than Bi by about a tenth.", "Spin–orbit coupling is left out, which can move the gradients at and beside Bi. In our tests it moved some heavy elements' by next to nothing, and Bi's in Bi₂Se₃ by over half."], "caution": "Some of these results are doubtful; see the notes after them.", "values": {"sites": {"Ca": {"Vzz_1e21_V_per_m2": 1.67, "asymmetry": 0.39, "isotope": "43Ca", "quadrupole_coupling_size_MHz": 1.64, "highest_NQR_line_MHz": 0.347}, "Pd1": {"Vzz_1e21_V_per_m2": 6.89, "asymmetry": 0.43, "isotope": "105Pd", "quadrupole_coupling_size_MHz": 110, "highest_NQR_line_MHz": 31.9}, "Pd2": {"Vzz_1e21_V_per_m2": -3.05, "asymmetry": 0.16, "isotope": "105Pd", "quadrupole_coupling_size_MHz": 48.7, "highest_NQR_line_MHz": 14.5}, "Bi1": {"Vzz_1e21_V_per_m2": 59.4, "asymmetry": 0.45, "Vzz_axis": "at 69° to its shortest bond (to Pd)", "isotope": "209Bi", "quadrupole_coupling_size_MHz": 606, "highest_NQR_line_MHz": 99.4}, "Bi2": {"Vzz_1e21_V_per_m2": -27.0, "asymmetry": 0.73, "Vzz_axis": "at 22° to its shortest bond (to Pd)", "isotope": "209Bi", "quadrupole_coupling_size_MHz": 275, "highest_NQR_line_MHz": 43.8}, "Bi3": {"Vzz_1e21_V_per_m2": -51.5, "asymmetry": 0.05, "Vzz_axis": "along c", "isotope": "209Bi", "quadrupole_coupling_size_MHz": 526, "highest_NQR_line_MHz": 87.6}}}, "structure": {"cell": {"a": 9.567, "b": 10.038, "c": 6.929, "beta": 98.84}, "sites": [["Ca", "4i", 0.2296, 0, 0.0334], ["Pd", "4i", 0.4443, 0, 0.7948], ["Pd", "8j", 0.2505, 0.2694, 0.2818], ["Bi", "4g", 0, 0.2578, 0], ["Bi", "4h", 0, 0.3222, 0.5], ["Bi", "4i", 0.1683, 0, 0.5035]], "relaxed_in": "r²SCAN", "starting_structure": "a calculated one from the Alexandria database"}, "ground_state": {"method": "r²SCAN", "program": "our DFT code", "energy_above_hull_meV_per_atom": 85, "magnetic_order": "none"}, "notes_on_the_results": {"notes": ["By Löwdin's projections, Bi1's p orbital along the axis of Vzz holds 1.00 electrons, and the two across it 1.25 each on average; Bi2's p orbital along the axis of Vzz holds 1.11 electrons, and the two across it 1.00 each on average; Bi3's p orbital along the axis of Vzz holds 1.30 electrons, and the two across it 0.99 each on average. These counts move charge from anions to cations, so they compare only between sites with like neighbours, and to about 0.03 electron. In our tests such counts followed large changes of a gradient, but not always those of about 10%.", "The gradient at Pd1 and Pd2 is what is left of large parts that cancel. In our repeats of gradients over 0.3 × 10²¹ V/m² that passed our other checks, our DFT code's and VASP's sizes differed by over a quarter at 3 of 36 sites of Pd and 12 of 55 of Pt.", "At Ca, Pd1 and Pd2, a coarser mesh of k-points may change the gradient by up to a quarter, or by 0.04 × 10²¹ V/m² where it is small."]}, "run_times": {"this_property": ["Our DFT code, r²SCAN single point with electric field gradients, 2 runs (14 atoms, 800 eV cutoff): 1.7 min (270 k-points) and 2.2 min (605 k-points) on 16 vCPUs.", "Our DFT code, r²SCAN single point (14 atoms, 270 k-points): 48 s on 16 vCPUs (Intel Xeon).", "Together these used 76 vCPU-minutes."]}}